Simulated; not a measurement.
{"formula": "Rb2Ni2US4", "space_group": "C2/m", "property": "band gap", "method": {"name": "HSE06, without phonons or spin–orbit coupling", "program": "dft", "known_error": "We have no test on such magnets, and in our tests on four magnetic dioxides of actinides HSE06 missed the measured gap by 0.3 eV on average."}, "notes": ["The least direct gap is taken within one spin.", "HSE06's band edges were sought on its k-mesh, at points where the ground state's bands lie at or near their edges, and where its own levels pointed to a narrower gap. So a place that symmetry doesn't fix is usually taken from those bands, and is only rough.", "HSE06 can open a false gap in a magnetic chalcogenide, pnictide or intermetallic compound of V, Cr, Fe, Co or Ni that is really a metal, or make a real gap far too wide: in one of our tests three times the measured one.", "HSE06 with spin–orbit coupling isn't set up here for magnets.", "Spin–orbit coupling, which is left out, splits a partly filled f shell, and may change this gap markedly.", "Coordinates of k are in the reciprocal axes of the conventional cell.", "The remaining notes are on the crystal's structure and ground state.", "A partly filled 5f shell has several states in r²SCAN, and a calculation can end in one that is up to 0.1 eV per atom above the lowest, with another gap and another ranking of the magnetic orders. In our tests, r²SCAN's volumes for metals with moments on uranium ran from 4% too small to 7% too large.", "DFT can miss strong correlation in the 5f bands of uranium, so the real states at the Fermi level may be quite different.", "r²SCAN can give a metal moments that are too large, or that the real one lacks, and can choose the wrong order."], "caution": "Some of these results are doubtful; see the notes after them.", "values": {"band_gap_eV": 1.39, "gap_type": "indirect", "valence_top_at": "Γ", "conduction_bottom_at": "zone-boundary point k = (1, 0, 0)", "least_direct_gap_eV": 1.47, "least_direct_gap_at": "near k = (0.43, 0, 0)", "band_gap_with_spin_orbit_eV": null}, "structure": {"cell": {"a": 14.291, "b": 3.917, "c": 7.804, "beta": 109.33}, "sites": [["Rb", "4i", 0.1368, 0, 0.5587], ["Ni", "4i", 0.3155, 0, 0.0106], ["U", "2a", 0, 0, 0], ["S", "4i", 0.1985, 0, 0.1528], ["S", "4i", 0.4735, 0, 0.2217]], "relaxed_in": "r²SCAN", "starting_structure": "a calculated one from the Alexandria database"}, "ground_state": {"method": "r²SCAN", "program": "dft", "energy_above_hull_meV_per_atom": 31, "band_gap_eV": 0.0, "band_gap_with_spin_orbit_eV": 0.0, "magnetic_order": "ferrimagnetic", "kind_of_order_is_decided_in_this_method": false}, "notes_on_the_results": {"notes": ["Both edges belong to the spin of the negative moments.", "HSE06's state is the lower of two that were found with the d or f orbitals filled differently, by 70 meV per atom.", "The structure was relaxed as a metal's, since r²SCAN leaves it no gap.", "The remaining notes are on the crystal's structure and ground state.", "The ground state's moments on uranium are the spins alone, without the orbital moments that spin–orbit coupling brings. The real moments on uranium, and their order, may be quite different, and in many such metals they vanish."]}, "run_times": {"this_property": ["HSE06 single point with band energies, 2 runs (9 atoms, 80 k-points, bands at 10 k-points, spin-polarised): 19 to 50 min each on 16 vCPUs.", "PBEsol+U single point, with its SCF unconverged (9 atoms, 16 k-points, spin-polarised): 34 s on 4 vCPUs (Intel Xeon).", "PBEsol+U single point, 2 runs (9 atoms, 16 k-points, spin-polarised): 10 to 55 s each on 4 vCPUs (Intel Xeon).", "PBEsol+U search for the lowest filling of the orbitals (9 atoms, 16 k-points, spin-polarised, light settings): 76 s on 4 vCPUs (AMD EPYC).", "Together these used 19 vCPU-hours."]}}